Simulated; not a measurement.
{"formula": "RbScS2", "space_group": "R-3m", "property": "electronic permittivity and Born charges", "method": {"name": "HSE06 perturbation theory, with the ions held, on the structure from r²SCAN", "program": "dft", "known_error": "In our tests of HSE06 on 19 crystals without moments, the electronic permittivity was typically 2% from the measured one, and at worst 35% too low."}, "notes": ["The indices and the reflectance, at normal incidence, hold well below the gap and above the vibrations, and the polarisability is by Clausius and Mossotti's relation. A single permittivity is a mean over directions, and the single index and the reflectance follow from the mean electronic permittivity. The principal indices are listed lowest first, and the birefringence is their spread.", "Tensors have x along a and y in the plane of a and b, and a Born tensor is that of the atom at its site's listed position, with a row for each direction of the field.", "The structure's stability wasn't tested in HSE06.", "The remaining notes are on the crystal's structure and ground state.", "The gap in r²SCAN is typically 20 to 30% too narrow, by our tests."], "structure": {"cell": {"a": 3.85, "c": 22.754}, "sites": [["Rb", "3a", 0, 0, 0], ["Sc", "3b", 0, 0, 0.5], ["S", "6c", 0, 0, 0.2278]], "relaxed_in": "r²SCAN", "starting_structure": "a measured one from the Crystallography Open Database"}, "values": {"electronic_permittivity": 4.81, "refractive_index": 2.19, "principal_refractive_indices": [2.024, 2.274, 2.274], "birefringence": 0.25, "reflectance_below_the_gap": 0.14, "electronic_polarisability_Å3_per_formula_unit": 13.0, "electronic_permittivity_tensor": [[5.17, 0, 0], [0, 5.17, 0], [0, 0, 4.1]], "born_charges_e": [{"site": "Rb", "mean": 1.34, "tensor": [[1.03, 0, 0], [0, 1.03, 0], [0, 0, 1.96]]}, {"site": "Sc", "mean": 3.38, "tensor": [[4.23, 0, 0], [0, 4.23, 0], [0, 0, 1.67]]}, {"site": "S", "mean": -2.36, "tensor": [[-2.63, 0, 0], [0, -2.63, 0], [0, 0, -1.82]]}]}, "ground_state": {"method": "r²SCAN", "program": "dft", "energy_above_hull_meV_per_atom": 0, "magnetic_order": "none"}, "run_times": {"this_property": ["HSE06 single point (4 atoms, 49 k-points): 5 s on 16 vCPUs (AMD EPYC).", "HSE06 DFPT permittivity and Born charges with their ground state (4 atoms, 49 k-points, further k-points of its own for the field's response): 21 s on 16 vCPUs (AMD EPYC).", "Together these used 6.9 vCPU-minutes."]}}